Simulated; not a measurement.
{"material": "amorphous Ta₈₈Si₁₂ oxide", "family": "optical oxide films and glasses", "design": {"base": "Ta", "second": "Si", "second_percent": 12, "third": null, "third_percent": 0, "fourth": null, "fourth_percent": 0}, "nominal_atomic_percent": {"O": 70.93, "Si": 3.49, "Ta": 25.58}, "method": "One cell of this glass, which learned potentials quenched from the melt and DFT then relaxed. One cell's values scatter about the glass's. Springs kept the hot anions from pairing. So fast a quench leaves more disorder than a real glass has, and the composition may really crystallise or unmix. VASP then calculated the cells in r²SCAN+rVV10 at one k-point, without spin. A cell counts as relaxed if no force is over 0.15 eV/Å. A learned potential proposes how the ions follow a strain or a field, and directions in which it slides are pinned. That can leave one cell's modulus a fifth too high. The moduli are Voigt's averages, an upper bound. Neighbours are counted within 1.32 times the cation's usual distance to its three nearest anions, and their means are over the cations. The mean bond length averages each kind of bond's median. The formation energy is from the elements' crystals and molecules, whose runs had their own cutoff and k-meshes, with no correction. The electrons' responses are plain r²SCAN's. The spectrum is of independent electrons on a finer mesh, with the empty bands raised by HSE06's shift. Tauc's line is fitted where α is 30,000 to 200,000 per cm, and no gap is given where it ends well below the cells' lowest transitions. The index is at 633 nm, from ε∞ in a finite field, with that spectrum's dispersion.", "check_against_measurements": {"summary": "Against measurements on dense films and bulk glasses of oxides and oxynitrides, this method's mean error, and its root-mean-square error in a change, were: density 1% low and 5% (45 cases); Young's modulus 18% low and 21% (29 cases); index 1% high and 3% (34 cases); dielectric constant κ 3% low and 37% (76 cases); Tauc gap 13% low and 23% (31 cases, and 1 with no value). Over amorphous materials of all sorts, they were 1% high and 2% for 50 bond lengths, and 1% high and 13% for 53 coordination numbers. No formation energy or thermal conductivity was compared.", "properties": {"density": {"bar": "met", "least_change_taken_as_resolved": "12%"}, "Young's modulus": {"bar": "missed, with an error in a change of 21% (23% among films), against a bar of 11% and 64% for predicting no change", "least_change_taken_as_resolved": "26%"}, "refractive index": {"bar": "missed, with an error in a change of 4.1% among films, against a bar of 3.5% and 19% for predicting no change", "least_change_taken_as_resolved": "7%"}, "dielectric constant κ": {"bar": "missed, with an error in a change of 37% (45% among films), against a bar of 15% and 90% for predicting no change", "least_change_taken_as_resolved": "57%"}, "Tauc gap": {"bar": "missed, with an error in a change of 23%, against a bar of 9% and 39% for predicting no change", "least_change_taken_as_resolved": "26%"}, "mean bond length": {"bar": "missed, with an error in a change of 2.7% among films, against a bar of 2% and 22% for predicting no change", "least_change_taken_as_resolved": "4%"}, "mean coordination number": {"bar": "missed, with an error in a change of 13% (15% among films), against a bar of 10% and 69% for predicting no change", "least_change_taken_as_resolved": "17%"}}}, "atoms_in_the_cell": {"O": 71, "Si": 3, "Ta": 26}, "density_g_per_cm3": 7.044, "youngs_modulus_gpa": 97.88, "mean_coordination": 5.379, "mean_bond_length_angstrom": 1.921, "formation_energy_ev_per_atom": -3.019, "static_dielectric_constant": 16.097, "refractive_index": 2.054, "tauc_gap_ev": 4.773, "bulk_modulus_gpa": 71.772, "shear_modulus_gpa": 38.454, "electronic_dielectric_constant": 4.054, "hse06_gap_between_levels_at_gamma_ev": 4.899, "failures": [], "structure_from_the_learned_potential": {"cubic_cell_side_angstrom": 11.214, "positions_angstrom": {"O": [[3.937, 9.263, 2.51], [2.557, 1.893, 10.202], [1.431, 4.938, 11.079], [3.689, 8.186, 6.739], [8.785, 2.331, 4.189], [1.148, 2.754, 1.514], [7.466, 10.421, 1.809], [1.844, 4.618, 2.948], [9.213, 7.678, 9.346], [6.126, 2.101, 4.661], [10.011, 4.169, 2.841], [9.088, 5.931, 7.046], [9.183, 0.459, 6.528], [7.663, 6.534, 0.029], [3.785, 5.741, 10.664], [8.918, 3.145, 9.334], [3.664, 0.836, 2.38], [3.927, 6.725, 3.399], [3.714, 1.138, 5.998], [6.083, 1.589, 1.002], [0.41, 1.351, 5.967], [10.71, 1.304, 8.842], [1.639, 10.253, 9.518], [3.842, 4.688, 5.132], [6.859, 4.714, 8.372], [3.684, 3.265, 0.939], [5.188, 3.261, 6.909], [7.139, 9.201, 10.883], [2.718, 7.464, 1.142], [2.602, 7.644, 9.181], [0.826, 9.48, 1.901], [4.507, 5.682, 7.658], [6.421, 0.578, 6.668], [9.893, 9.734, 10.976], [11.181, 0.693, 0.073], [0.643, 8.099, 10.8], [7.793, 10.867, 4.402], [6.564, 6.841, 6.19], [5.729, 7.21, 9.333], [0.838, 8.081, 7.101], [4.61, 1.099, 8.941], [0.091, 6.214, 8.567], [0.013, 6.338, 1.632], [7.08, 0.062, 9.421], [9.175, 8.237, 6.255], [4.92, 10.811, 11.044], [1.391, 5.475, 5.869], [10.145, 9.447, 3.706], [2.412, 10.173, 4.466], [7.525, 8.009, 4.012], [7.344, 3.701, 2.503], [1.409, 0.859, 3.287], [1.368, 7.332, 3.848], [1.539, 10.663, 6.93], [2.395, 10.8, 0.554], [5.962, 4.52, 0.355], [10.289, 3.543, 0.252], [7.983, 2.873, 6.635], [5.304, 7.382, 1.233], [10.405, 9.721, 8.093], [10.568, 3.757, 7.309], [6.125, 9.172, 7.632], [2.066, 4.077, 8.628], [8.15, 4.952, 4.611], [4.641, 3.677, 9.398], [9.942, 6.806, 4.149], [9.195, 8.174, 1.754], [3.885, 10.098, 8.539], [2.53, 2.56, 4.543], [4.495, 3.253, 3.182], [8.437, 1.109, 0.054]], "Si": [[5.304, 4.353, 8.075], [3.993, 7.71, 2.133], [8.592, 3.796, 3.554]], "Ta": [[1.999, 6.798, 10.77], [5.76, 10.989, 8.153], [0.15, 4.407, 1.546], [0.537, 10.054, 11.185], [8.615, 4.094, 7.779], [8.337, 9.493, 3.239], [5.812, 6.33, 10.983], [10.22, 7.825, 7.755], [10.808, 0.225, 7.363], [2.009, 0.654, 5.262], [5.332, 7.445, 7.445], [10.988, 7.772, 2.961], [8.659, 8.233, 11.087], [3.044, 3.75, 10.351], [9.901, 1.922, 10.545], [2.33, 9.0, 7.799], [3.352, 0.137, 10.041], [4.482, 2.794, 5.25], [2.473, 10.501, 2.548], [5.721, 3.228, 1.677], [2.648, 2.44, 2.595], [0.79, 4.863, 7.54], [2.519, 5.726, 4.286], [8.326, 6.739, 5.322], [7.758, 1.258, 5.421], [6.806, 11.142, 0.153]]}}, "structure_relaxed_by_dft": {"cubic_cell_side_angstrom": 11.178, "positions_angstrom": {"O": [[3.964, 9.246, 2.513], [2.526, 1.877, 10.179], [1.435, 4.898, 11.047], [3.65, 8.148, 6.674], [8.813, 2.314, 4.19], [1.139, 2.749, 1.504], [7.415, 10.352, 1.804], [1.844, 4.62, 2.931], [9.179, 7.642, 9.315], [6.132, 2.106, 4.621], [9.999, 4.188, 2.854], [9.093, 5.925, 7.031], [9.163, 0.458, 6.508], [7.659, 6.494, 0.027], [3.762, 5.729, 10.624], [8.837, 3.115, 9.328], [3.666, 0.837, 2.357], [3.935, 6.699, 3.385], [3.715, 1.127, 5.979], [6.048, 1.567, 0.967], [0.422, 1.391, 5.982], [10.668, 1.304, 8.846], [1.609, 10.244, 9.464], [3.838, 4.679, 5.129], [6.821, 4.743, 8.376], [3.683, 3.254, 0.941], [5.19, 3.251, 6.893], [7.111, 9.153, 10.818], [2.715, 7.462, 1.134], [2.6, 7.651, 9.162], [0.83, 9.454, 1.904], [4.448, 5.664, 7.642], [6.398, 0.577, 6.639], [9.842, 9.722, 10.942], [11.149, 0.708, 0.11], [0.625, 8.091, 10.752], [7.749, 10.826, 4.385], [6.54, 6.784, 6.178], [5.699, 7.206, 9.295], [0.827, 8.022, 7.052], [4.595, 1.108, 8.909], [0.118, 6.187, 8.587], [0.059, 6.352, 1.6], [7.094, 0.077, 9.382], [9.12, 8.231, 6.226], [4.907, 10.738, 10.973], [1.359, 5.449, 5.838], [10.117, 9.431, 3.714], [2.398, 10.138, 4.457], [7.475, 7.956, 3.992], [7.354, 3.669, 2.486], [1.408, 0.865, 3.269], [1.388, 7.336, 3.845], [1.516, 10.618, 6.889], [2.398, 10.737, 0.539], [5.951, 4.492, 0.337], [10.249, 3.561, 0.255], [7.936, 2.867, 6.629], [5.308, 7.354, 1.222], [10.376, 9.683, 8.07], [10.516, 3.729, 7.32], [6.103, 9.138, 7.598], [2.06, 4.041, 8.591], [8.126, 4.917, 4.619], [4.622, 3.655, 9.379], [9.921, 6.78, 4.139], [9.181, 8.143, 1.768], [3.858, 10.074, 8.466], [2.521, 2.568, 4.537], [4.481, 3.255, 3.173], [8.412, 1.096, 0.11]], "Si": [[5.274, 4.346, 8.058], [4.001, 7.691, 2.123], [8.583, 3.777, 3.554]], "Ta": [[1.979, 6.776, 10.738], [5.749, 10.955, 8.129], [0.16, 4.415, 1.551], [0.531, 10.034, 11.155], [8.571, 4.086, 7.777], [8.298, 9.446, 3.233], [5.803, 6.304, 10.931], [10.178, 7.788, 7.722], [10.785, 0.235, 7.356], [2.0, 0.668, 5.248], [5.295, 7.417, 7.408], [10.965, 7.774, 2.966], [8.64, 8.197, 11.056], [3.016, 3.73, 10.321], [9.859, 1.925, 10.54], [2.31, 8.965, 7.756], [3.328, 0.129, 9.989], [4.481, 2.792, 5.229], [2.487, 10.466, 2.544], [5.716, 3.208, 1.664], [2.643, 2.442, 2.581], [0.779, 4.84, 7.518], [2.517, 5.726, 4.285], [8.295, 6.718, 5.301], [7.746, 1.256, 5.397], [6.79, 11.089, 0.139]]}}, "run_times": ["melt and quench on the learned potential PET-MAD-S 1.6, 3 runs (100 atoms): 4,510 to 5,282 s each on 4 vCPUs (AMD EPYC, Intel Xeon).", "r²SCAN+rVV10 relaxation in VASP, 6 runs (100 to 103 atoms): 357 to 2,614 s each on 16 vCPUs (AMD EPYC, Intel Xeon).", "r²SCAN response to a field in VASP, 4 runs (100 to 103 atoms): 1,114 to 2,013 s each on 16 vCPUs (AMD EPYC, Intel Xeon).", "r²SCAN response to a field in VASP (again, by damped steps, as the Born charges had missed their sum rule), 2 runs (100 atoms): 4,191 to 5,110 s each on 16 vCPUs (AMD EPYC).", "r²SCAN+rVV10 force constants in VASP, 4 runs (100 to 103 atoms): 669 to 755 s each on 16 vCPUs (AMD EPYC).", "r²SCAN+rVV10 elastic constants in VASP, 6 runs (100 to 103 atoms): 776 to 1,667 s each on 16 vCPUs (AMD EPYC, Intel Xeon).", "HSE06 levels in VASP, 4 runs (100 to 103 atoms): 207 to 348 s each on 16 vCPUs (AMD EPYC, Intel Xeon).", "r²SCAN optical spectrum in VASP, 4 runs (100 to 103 atoms): 574 to 977 s each on 16 vCPUs (AMD EPYC, Intel Xeon).", "melt and quench on the learned potential PET-MAD-S 1.6 (with VASP's single points, to correct its pressure), 3 runs (103 atoms): 5,629 to 8,581 s each on 4 vCPUs (AMD EPYC)."]}